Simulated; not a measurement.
{"formula": "GaV3O8", "space_group": "Cm", "property": "band gap and magnetic moments under pressure", "method": {"name": "r²SCAN+U (U = 1 eV on V), from cells of slightly less and more volume with the shape and atoms relaxed, at 0 K", "program": "dft", "known_error": "In our tests of r²SCAN on nine mostly stiff crystals without moments, the gap's dE/d ln V was on average 1.0 eV from the measured one and its dE/dP 7 meV per GPa, though a soft crystal's error per GPa can be many times that, and those tests say nothing of a magnet's slopes."}, "notes": ["The remaining notes are on the crystal's structure and ground state.", "r²SCAN+U can choose the wrong magnetic order, or give one to a crystal that really has none.", "A U can give moments to a compound with one d electron that really has none, as it does the metal SrVO₃, and VO₂, whose ions really pair."], "caution": "Some of these results are doubtful; see the notes after them.", "structure": {"cell": {"a": 11.843, "b": 3.723, "c": 6.476, "beta": 106.94}, "sites": [["Ga", "2a", 0, 0, 0], ["V", "2a", 0.0915, 0, 0.5697], ["V", "2a", 0.3017, 0, 0.0346], ["V", "2a", 0.3971, 0, 0.6141], ["O", "2a", 0.0618, 0, 0.3034], ["O", "2a", 0.1511, 0, 0.9446], ["O", "2a", 0.2567, 0, 0.6487], ["O", "2a", 0.3378, 0, 0.3016], ["O", "2a", 0.4578, 0, 0.9492], ["O", "2a", 0.563, 0, 0.612], ["O", "2a", 0.8309, 0, 1.0017], ["O", "2a", 0.9412, 0, 0.6532]], "relaxed_in": "r²SCAN+U (U = 1 eV on V)", "starting_structure": "a calculated one from the Alexandria database"}, "values": {"gap_slope_with_pressure_meV_per_GPa": null, "gap_slope_with_log_volume_eV": null, "least_direct_gap_slope_with_log_volume_eV": null, "log_moment_slope_with_log_volume": -0.28, "hydrostatic_bulk_modulus_GPa": 147}, "ground_state": {"method": "r²SCAN+U", "program": "dft", "energy_above_hull_meV_per_atom": 29, "band_gap_eV": 0.66, "magnetic_order": "ferromagnetic", "kind_of_order_is_decided_in_this_method": false}, "notes_on_the_results": {"notes": ["With 2% less and more volume (steps of 0.02 in ln V), and the shape and atoms relaxed, in the same magnetic order, the pressure changes by +3.19 and −2.68 GPa, which is a bulk modulus of 147 GPa. Each 1% of volume changes a by 0.23%, b by 0.22% and c by 0.53%, and the angles too.", "The r²SCAN+U gap changes by −79 meV when squeezed and by +93 meV when stretched. Those make no single slope. The squeezed side alone gives a dE/d ln V of 3.96 eV and the stretched side 4.67, and neither counts as a result.", "The least direct gap changes by −59 meV when squeezed and by +71 meV when stretched. Those make no single slope. The squeezed side alone gives a dE/d ln V of 2.97 eV and the stretched side 3.54, and neither counts as a result.", "The integral of the spin density's size, which is 0.23 μB per atom, changes by +0.72% when squeezed and by −0.40% when stretched, so d ln m/d ln V is −0.28. The net moment doesn't change.", "The remaining notes are on the crystal's structure and ground state.", "Another structure of this formula, one from Alexandria in space group Cm too, with much the same sites, lies 5 meV per atom below the crystal.", "The magnetic order is undecided, since the lowest states are too close to rank with confidence."]}, "run_times": {"this_property": ["r²SCAN+U relaxation in a fixed cell, 9 runs (12 atoms, 288 k-points, spin-polarised): from 99 s (3 steps) to 7.1 min (10 steps) on 16 vCPUs, summing to 31 min.", "r²SCAN+U single point with band energies, 3 runs (12 atoms, 288 k-points, spin-polarised): from 33 s (bands at 66 k-points) to 54 s (bands at 67 k-points) on 16 vCPUs, summing to 2.1 min.", "Together these used 8.7 vCPU-hours."]}}